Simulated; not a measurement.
{"formula": "Al0.75Sc0.25F3", "space_group": "R-3c", "property": "random alloy", "of": {"alloy": "Al1-xScxF3", "x": 0.25}, "method": {"name": "r²SCAN on a special quasirandom cell of 128 atoms, at 0 K and without the entropy of mixing; the gap is HSE06's without spin–orbit coupling, self-consistent on one k-point, plus what a dense mesh adds in the end members, and with degenerate band edges averaged", "program": "The DFT code, and icet 4.0 for the arrangement"}, "notes": ["The distances are means over each shared site's 6 nearest atoms.", "The formation energy is relative to fcc Al, hcp Sc (ferromagnetic in r²SCAN, unlike the real metal; the moments lower that metal by about 40 meV per Sc atom) and F₂ molecules.", "Coordinates of k are in the reciprocal axes of the conventional cell."], "structure": {"cell": {"a": 4.999, "c": 12.881}, "sites": [[{"Al": 0.75, "Sc": 0.25}, "6b", 0, 0, 0], ["F", "18e", 0.4096, 0, 0.25]], "relaxed_in": "r²SCAN", "starting_structure": "one between the relaxed AlF3 and ScF3, both begun in the structure of AlF3, which is a measured one from the Crystallography Open Database"}, "values": {"band_gap_eV": 9.12, "band_gap_with_spin_orbit_eV": 9.11, "gap_type": null, "bowing_at_this_x_eV": null, "end_members_gaps_in_this_structure_eV": {"AlF3": 10.52, "ScF3": 8.88}, "mixing_energy_meV_per_atom": 16.4, "interaction_parameter_eV_per_shared_site": 0.35, "formation_energy_eV_per_atom": -3.95, "density_g_per_cm3": 3.16, "volume_Å3_per_atom": 11.62, "volume_above_vegards_law_percent": -2.6, "mean_nearest_neighbour_distances_Å": {"Al–F": 1.81, "Sc–F": 1.99}}, "ground_state": {"method": "r²SCAN", "program": "dft", "energy_above_hull_meV_per_atom": 19}, "notes_on_the_results": {"notes": ["The valence top has only 50% of its weight at Γ and the conduction bottom has only 25% of its weight at zone-boundary point k = (0, 0.5, 1), unlike an end member's, so the gap counts as neither direct nor indirect. It may be narrower in a larger cell.", "The bowing has no value, since a band edge is unlike the end members'. Taken as they stand, the gaps would give 19.35 eV.", "That figure is of the gap from Γ to zone-boundary point k = (0, 0.5, 1), which is 14.03 eV in AlF3 and 8.91 in ScF3.", "The structure is the supercell's average, in AlF3's symmetry, and the atoms lie up to 0.30 Å from its sites. A learned potential took the relaxation's first steps, and DFT finished it."], "on_the_method": {"known_error": "In our tests on 19 halides to which it gave over 6 eV, HSE06 was 2 eV narrower than the measured gap on average."}}, "run_times": {"this_property": ["r²SCAN single point, 7 runs (8 atoms): from 5 s (5×5×5 k-mesh, spin-polarised) to 8 s (128 k-points) on 4 vCPUs (AMD EPYC), summing to 45 s.", "r²SCAN relaxation, 3 runs (8 atoms): from 5 s (5×5×5 k-mesh, 6 steps) to 8 s (4×4×4 k-mesh, 5 steps) on 4 vCPUs (AMD EPYC), summing to 20 s.", "r²SCAN relaxation (128 atoms, 2×2×2 k-mesh, 5 steps): 65 s on 16 vCPUs (AMD EPYC).", "r²SCAN single point with band energies, 6 runs (8 atoms): from 4 s (5×5×5 k-mesh, bands at 3 k-points) to 9 s (4×4×4 k-mesh, bands at 60 k-points) on 4 vCPUs (AMD EPYC), summing to 35 s.", "r²SCAN single point with band energies (128 atoms, 1 k-point, bands at 5 k-points): 25 s on 16 vCPUs (AMD EPYC).", "The learned potential PET-MAD, first guess at the structure, which DFT may not use (8 atoms): 9 s on 4 vCPUs (Intel Xeon).", "The learned potential PET-MAD, relaxations of the shaken end members, with the choice of their supercell (128 atoms): 74 s on 4 vCPUs (AMD EPYC).", "HSE06 single point with band energies, 4 runs (8 atoms, bands at 3 k-points): from 9 s (4×4×4 k-mesh) to 14 s (16 k-points) on 16 vCPUs (AMD EPYC), summing to 44 s.", "icet and the learned potential PET-MAD, search for a special quasirandom structure, and its relaxation to start DFT from (128 atoms): 2.3 min on 4 vCPUs (AMD EPYC).", "r²SCAN+SOC single point with band energies, 2 runs (8 atoms, 16 k-points, bands at 3 k-points): 7 to 11 s each on 4 vCPUs (AMD EPYC).", "HSE06 single point with unfolded bands (128 atoms, 1 k-point, bands at 3 k-points): 20 min on 16 vCPUs (AMD EPYC).", "Together these used 6.4 vCPU-hours.", "Its runs, timed or not, include those on its pure end members."]}}